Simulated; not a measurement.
{"formula": "FrWF6", "space_group": "C2/c", "property": "orbital make-up of the electronic states", "method": {"name": "r²SCAN+U (U = 3 eV on W), with Löwdin's projections of the states", "program": "our DFT code", "known_error": "In our tests on eleven compounds of Cr to Ni, VASP's U, which acts on other orbitals than our DFT code's, gave the d states 1 to 9 points more of the valence edge, in one made the lowest empty state another band's, and moved the d states' centre up by up to 0.4 eV and the anion's p down by up to 0.6 in the five where those were compared, while another choice of orbitals often changes a share by 10 to 60% of itself."}, "notes": ["Our DFT code projects the states on free atoms' orbitals, made orthogonal by Löwdin's method, and our own script averages over energy, so counts and shares are approximate.", "A shell's centre is the mean energy of the middle 80% of its filled states, over all its element's atoms, and its marks are the means around their 10% and 90% points. Its count includes its share of the bonds, so a formally empty shell has one too.", "What a shell has below the lowest energy that is counted, as in the 2s bands of N, O and F, is left out, so its count can be short.", "Energies are from the valence-band top, and states are counted down to −12 eV. A shell may have gaps between its marks, so its centre is a mean and needn't be a level. Weight in a distant band can pull a mark far out, and the centre too.", "The U lowers the filled states of the shell that it acts on and raises the empty ones, so these figures depend on its size.", "The shares of the highest filled and the lowest empty state are means over any states that are degenerate with them. Those within 0.3 eV can differ, since a flatter band nearby can outweigh that state.", "The rest of the states lies in shells that aren't named, such as most elements' outer s, or in no orbital, as between the atoms. Most metals' empty p shells aren't projected on, so their neighbours' counts and shares take in part of that weight.", "These states are calculated without spin–orbit coupling, which would split W 5d.", "The remaining notes are on the crystal's structure and ground state.", "Nearly all the compounds of Fr from which the hull is built are copies of like elements' compounds, so a missing competing phase is likelier than usual.", "The gap in r²SCAN+U may be too narrow, but a U on Mo or W can also open a gap in a crystal that is really a metal.", "The magnetic orders were compared without spin–orbit coupling, which is strong on W, and can change which is lowest.", "r²SCAN+U can choose the wrong magnetic order, or give one to a crystal that really has none.", "A U can give moments to a compound with one d electron that really has none, as it does the metal SrVO₃, and VO₂, whose ions really pair."], "caution": "The crystal's structure or ground state is in some doubt; see the notes after the results.", "structure": {"cell": {"a": 11.404, "b": 5.107, "c": 11.136, "beta": 99.04}, "sites": [["Fr", "4e", 0, 0.1225, 0.25], ["W", "4c", 0.25, 0.25, 0], ["F", "8f", 0.1127, 0.3925, 0.9002], ["F", "8f", 0.1487, 0.0281, 0.5324], ["F", "8f", 0.215, 0.408, 0.144]], "relaxed_in": "r²SCAN+U (U = 3 eV on W)", "starting_structure": "a guess, made by putting other elements into another crystal's structure, with its cell estimated from like compounds, by learned potentials and a fit to DFT's volumes"}, "values": {"filled_shells": {"W 5d": {"electrons_per_atom": 2.9, "centre_eV": -5.82, "lower_mark_eV": -7.3, "upper_mark_eV": 0.0}, "F 2p": {"electrons_per_atom": 5.5, "centre_eV": -5.03, "lower_mark_eV": -7.0, "upper_mark_eV": -3.9}}, "shares_within_0.3_eV_of_the_valence_band_top_percent": {"W 5d": 57, "F 2p": 40, "the rest": 3}, "shares_within_0.3_eV_of_the_conduction_band_bottom_percent": {"W 5d": 71, "F 2p": 24, "the rest": 4}, "shares_of_the_highest_filled_state_percent": {"W 5d": 57, "F 2p": 40, "the rest": 3}, "shares_of_the_lowest_empty_state_percent": {"W 5d": 72, "F 2p": 23, "the rest": 5}, "other_spins_edge_below_the_valence_band_top_eV": 3.71, "other_spins_edge_above_the_conduction_band_bottom_eV": 0.47, "top_and_bottom_have_opposite_spins": false}, "ground_state": {"method": "r²SCAN+U", "program": "our DFT code", "energy_above_hull_meV_per_atom": 0, "magnetic_order": "ferromagnetic", "kind_of_order_is_decided_in_this_method": false}, "notes_on_the_results": {"notes": ["The remaining notes are on the crystal's structure and ground state.", "The magnetic order is undecided, since the lowest states are too close to rank with confidence.", "The electrons with a U may settle in several states, and this is the lowest that a search found in this cell."]}, "run_times": {"this_property": ["Our DFT code, r²SCAN+U single point with density of states (16 atoms, 108 k-points, 720-point k-mesh for the density of states, spin-polarised): 2.0 min on 16 vCPUs (Intel Xeon)."]}}